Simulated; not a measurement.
{"formula": "Be2AmSi2O7", "space_group": "Pmn2_1", "property": "magnetic ordering temperature, exchange couplings and magnons", "method": {"name": "r²SCAN fit to collinear orders' energies, with a classical Monte Carlo", "program": "The DFT code and UppASD 6.0.2", "known_error": "Our tests had too few crystals with such spins to give its error."}, "notes": ["These values belong to the calculated collinear order, which may well not be the real one, and another order would have others.", "The couplings are from the energies of collinear orders, with the relaxed crystal held. 13 runs were made, in cells of up to 48 atoms. The k-meshes have 18 to 40 points.", "The Curie–Weiss temperature is much rougher than an ordering temperature, and can have the wrong sign where couplings compete.", "With the same couplings, quantum spins S would have mean-field and Curie–Weiss temperatures (S + 1)/S times as large as these classical ones.", "The remaining notes are on the crystal's structure and ground state.", "Nearly all the compounds of Am from which the hull is built are copies of like elements' compounds, so a missing competing phase is likelier than usual.", "A partly filled 5f shell has several states in r²SCAN, and a calculation can end in one that is up to 0.1 eV per atom above the lowest, with another gap and another ranking of the magnetic orders. In our tests against measurement, r²SCAN bound trivalent americium too weakly, by about 0.8 eV for each Am atom, and tetravalent by 0.4. So it can make americium divalent where it really isn't.", "The ground state's moments on americium are the spins alone, without the orbital moments that spin–orbit coupling brings. In trivalent americium, the usual kind, the orbital moment cancels the spin, so americium may really have no moment.", "r²SCAN puts the filled 5f levels of americium too high and the empty ones too low, so the real gap may be much wider than r²SCAN's, as it was by 1.5 to 2 eV in our tests of three dioxides.", "With spin–orbit coupling a gap in r²SCAN is usually too narrow, so it needn't be nearer the real one than the gap without.", "r²SCAN can choose the wrong magnetic order, or give one to a crystal that really has none."], "caution": "Some of these results are doubtful; see the notes after them.", "structure": {"cell": {"a": 11.515, "b": 4.83, "c": 4.601}, "sites": [["Be", "4b", 0.2496, 0.1681, 0], ["Am", "2a", 0, 0.8076, 0.0031], ["Si", "4b", 0.1272, 0.328, 0.5125], ["O", "2a", 0, 0.212, 0.3958], ["O", "4b", 0.1311, 0.2754, 0.8581], ["O", "4b", 0.1348, 0.6528, 0.4348], ["O", "4b", 0.2272, 0.1411, 0.3548]], "relaxed_in": "r²SCAN", "starting_structure": "a guess, made by putting other elements into another crystal's structure, with its cell estimated from like compounds, by learned potentials and a fit to DFT's volumes"}, "values": {"curie_temperature_K": null}, "ground_state": {"method": "r²SCAN", "program": "dft", "energy_above_hull_meV_per_atom": 12, "magnetic_order": "ferromagnetic", "kind_of_order_is_decided_in_this_method": false}, "notes_on_the_results": {"notes": ["Because of the f moments of Am, none of the figures below is given as a value.", "They are fitted to E = −Σ J e·e over pairs of unit vectors, so a positive J favours parallel spins. There are 5 couplings, out to 6.9 Å, which take in those of longer bonds. The fit has no separate term for one bond within that reach, at 6.67 Å, so its coupling is either missing or taken in by others. The model lacks a coupling between spins two steps apart along a row of neighbours, at 9.2 Å, which no order in a merely doubled cell can show. The fit misses the energies by 0.00 meV per spin, where those energies span 1.2 meV per spin. The spins are Am 7.0 μB, by the orders' net moments. Spin–orbit coupling is left out, and the functional describes the f moments of Am badly, so what follows may be far from the truth.", "The chief couplings in meV, each with the first atom's number of such neighbours: Am–Am +0.19 (2 at 4.60 Å), +0.34 (2 at 4.83 Å), +0.05 (4 at 6.47 Å), +0.16 (2 at 6.67 Å), 0.00 (4 at 6.88 Å).", "All of one atom's couplings add up to: Am +1.58 meV.", "In the model this order is stable against every small turn, so no spiral, canting or other order lies lower. But the coupling that the model lacks, two steps along a row, can turn such an order into a spiral, and usually lowers the ordering temperature. So a spiral isn't ruled out for the crystal.", "In a classical Monte Carlo (UppASD) it orders at 4.3 K, against 6.1 K in mean field. The Curie–Weiss temperature is +6.1 K for these classical spins.", "Magnons, by UppASD's linear spin-wave theory without anisotropy: their band is 0.68 meV wide, and the stiffness D of ħω = Dq² is 1.9 meV Å², the geometric mean of three principal values that run from 0.96 to 3.4. That is an exchange stiffness A of 0.04 pJ/m.", "The remaining notes are on the crystal's structure and ground state.", "The magnetic order is undecided, since the lowest states are too close to rank with confidence.", "The gap depends on the order: in r²SCAN and on the same k-points, another state, with opposed spins and no net moment, has a gap that is 0.20 eV wider."]}, "run_times": {"this_property": ["r²SCAN single point, 2 runs (24 atoms, 40 k-points, spin-polarised): 86 to 88 s each on 4 vCPUs (Intel Xeon).", "r²SCAN single point, 11 runs (48 atoms, spin-polarised): from 32 s (20 k-points) to 2.1 min (24 k-points) on 16 vCPUs (Intel Xeon), summing to 13 min.", "UppASD, classical Heisenberg Monte Carlo temperature scan with the model's ground state and spin waves (2 spins and 14 couplings per cell, supercells of some thousands of spins): 35 s on 16 vCPUs (AMD EPYC).", "Together these used 3.7 vCPU-hours."]}}